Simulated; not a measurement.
{"formula": "Cs2TiF6", "space_group": "P-3m1", "property": "electric field gradients and quadrupole couplings", "method": {"name": "r²SCAN", "program": "dft", "known_error": "In our tests on 74 crystals, 83 quadrupole couplings of various elements lay typically 10% from the measured ones, and within 25% four times in five, though small ones can be far off."}, "notes": ["The gradients are for atoms at rest. Vzz is the tensor's principal value of largest size. A coupling is the size of eQVzz/h, for the isotope's tabulated quadrupole moment Q (Stone, IAEA, INDC(NDS)-0833, 2021).", "The remaining notes are on the crystal's structure and ground state.", "The gap of a halide in r²SCAN is typically 25 to 35% too narrow, by our tests."], "caution": "The crystal's structure or ground state is in some doubt; see the notes after the results.", "values": {"sites": {"Cs": {"Vzz_1e21_V_per_m2": 1.86, "asymmetry": 0.0, "isotope": "133Cs", "quadrupole_coupling_size_MHz": 0.155, "highest_NQR_line_MHz": 0.033}, "Ti": {"Vzz_1e21_V_per_m2": 1.15, "asymmetry": 0.0, "Vzz_axis": "along c", "isotope": "49Ti", "quadrupole_coupling_size_MHz": 6.85, "highest_NQR_line_MHz": 1.47}, "F": {"Vzz_1e21_V_per_m2": 4.54, "asymmetry": 0.14}}}, "structure": {"cell": {"a": 6.206, "c": 4.979}, "sites": [["Cs", "2d", "1/3", "2/3", 0.3003], ["Ti", "1a", 0, 0, 0], ["F", "6i", 0.1447, 0.8553, 0.7885]], "relaxed_in": "r²SCAN", "starting_structure": "a measured one from the Crystallography Open Database"}, "ground_state": {"method": "r²SCAN", "program": "dft", "energy_above_hull_meV_per_atom": 0, "magnetic_order": "none"}, "notes_on_the_results": {"notes": ["The remaining notes are on the crystal's structure and ground state.", "Learned potentials relaxed some other structures of this formula and put them higher, and DFT didn't calculate them, so one may still be lower."]}, "run_times": {"this_property": ["r²SCAN single point with electric field gradients (9 atoms, 252 k-points): 6 s on 4 vCPUs (AMD EPYC)."]}}